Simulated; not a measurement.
{"formula": "ZnGaAsS", "space_group": "R3m", "property": "surface energy and band edges", "of": {"face": "(0 1 -1 2)", "terminations": ["AsS, with ZnGa at 0.80 Å beneath it as cut", "ZnGa, with AsS at 0.80 Å beneath it as cut"]}, "method": {"name": "r²SCAN on a slab", "program": "dft"}, "notes": ["The cut breaks 3.8 Ga–As (2.41 Å) and 3.8 Zn–S (2.40 Å) bonds per nm², for the two new faces together.", "The slab's two sides differ, so its energy and stress are their means, and any pair of numbers is in the order of the terminations.", "The slab is bare and stoichiometric. A learned potential (PET-OMat) chose its cut.", "The remaining notes are on the crystal's structure and ground state.", "The gap in r²SCAN is typically 20 to 30% too narrow, by our tests."], "caution": "Some of these results are doubtful; see the notes after them.", "structure": {"cell": {"a": 3.922, "c": 19.163}, "sites": [["Zn", "3a", 0, 0, 0], ["Ga", "3a", 0, 0, 0.4974], ["As", "3a", 0, 0, 0.8732], ["S", "3a", 0, 0, 0.3748]], "relaxed_in": "r²SCAN", "starting_structure": "a calculated one, made by putting other elements into a structure from the Materials Project or the Crystallography Open Database and relaxing it with the learned potential PET-OMat", "slab": {"atoms": 56, "thickness_A": 22.4, "surface_cell": {"a": 6.78, "b": 7.84, "gamma": 90.0}}}, "values": {"mean_surface_energy_J_per_m2": null, "ionisation_energy_eV": null, "electron_affinity_eV": null}, "ground_state": {"method": "r²SCAN", "program": "dft", "energy_above_hull_meV_per_atom": 40, "magnetic_order": "none"}, "notes_on_the_results": {"notes": ["As cut, the slab has an electric field inside, from a polar cut or from charge that passes between its sides, and it wasn't relaxed. Another termination of this face needn't have one. Such a field tilts a slab's levels, and makes its energy depend on its thickness. So its figures are unreliable, and none is given as a value."], "on_the_method": {"known_error": "None applies, since it gives no value."}}, "run_times": {"this_property": ["The learned potential PET-OMat, first guess at the structure, which DFT may not use (4 atoms): 10 s on 4 vCPUs (Intel Xeon).", "The learned potential PET-OMat, screening and relaxations of candidate slabs, 5 runs (at most 128 atoms): from 26 s (1 face) to 2.0 min (12 faces) on 16 vCPUs (AMD EPYC), summing to 4.9 min.", "r²SCAN relaxation in a fixed cell (28 atoms, 9 k-points, cell with vacuum, 4 steps): 1.9 min on 4 vCPUs (Intel Xeon Platinum 8259CL).", "r²SCAN relaxation in a fixed cell (40 atoms, 9 k-points, cell with vacuum, 5 steps): 34 s on 16 vCPUs (AMD EPYC).", "r²SCAN single point, 10 runs: from 5 s (4 atoms, 117 k-points) to 94 s (28 atoms, 18 k-points, cell with vacuum) on 4 vCPUs, summing to 5.8 min.", "r²SCAN single point, 10 runs: from 15 s (40 atoms, 9 k-points, cell with vacuum) to 2.1 min (56 atoms, 56 k-points, cell with vacuum) on 16 vCPUs (AMD EPYC), summing to 9.6 min.", "r²SCAN single point with band energies (40 atoms, 9 k-points, bands at 20 k-points, cell with vacuum): 38 s on 16 vCPUs (AMD EPYC).", "r²SCAN single point with band energies, 2 runs (4 atoms, bands at 1 k-point): 5 s (108 k-points) and 6 s (196 k-points) on 4 vCPUs (AMD EPYC).", "HSE06 single point with band energies (4 atoms, 196 k-points, bands at 1 k-point): 9 s on 16 vCPUs (AMD EPYC).", "HSE06 single point (28 atoms, 4 k-points, cell with vacuum): 28 s on 16 vCPUs (AMD EPYC).", "Together these used 4.9 vCPU-hours.", "These runs were for 6 cuts of its faces together."]}}